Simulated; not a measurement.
{"material": "amorphous SiO₂/largely crystalline HfO₂ with an oxide layer of 50% Ca and 50% Sn", "family": "dipole layers between amorphous silica and largely crystalline hafnia", "design": {"dopant": "Sn", "codopant": "Ca", "share": 50}, "added_cations_1e14_per_cm2": {"Ca": 3.63, "Sn": 3.63}, "method": "Learned potentials made this structure. NEP89 quenched the two films, and PET-MAD relaxed them, and then, with every mass set to 25 u, melted the middle of the stack at 5000 K, held it at 3200 K for 4.5 ps, cooled it to 1400 K in 9 ps and then to 100 K, and relaxed it. r²SCAN at 500 eV (PAW, Γ point, dipole correction) then relaxed it for up to 12 steps, towards 0.12 eV/Å. Atoms tagged 0 stayed where the potentials put them, and those tagged 2 moved as one body. The undoped stacks' and crystalline oxides' values were calculated beforehand in the DFT code, with the same PAW files. A threshold shift is the vacuum step of a blank, which is the same stack with a layer of HfO₂, less this stack's.", "check_against_measurements": "This method missed its check: for six elements, differences between mean shifts were 0.32 V off, where 0.25 was allowed and predicting no change gives 0.44. That supports a large change's direction, and not its size. The other quantities are unchecked. No measured shift was compared for Ca. No measured shift was compared for Sn.", "limits": "There is no silicon channel, gate metal or fixed charge, and the layer was put at the interface by hand. The potentials have no explicit long-range electrostatics. PET-MAD's energies favour large dipoles more than r²SCAN's do, so it probably exaggerates differences between layers. The slab's free faces can set its gap. The melt's height is fixed by an assumed volume for each oxide, which the added thickness mostly repeats.", "note": "This is one small glass. Its step scatters from glass to glass by 0.6 to 1.2 V, depending on the layer, so only the mean of many is a prediction. A state's shares are as the DFT code divides it among the atoms, and another division would give other shares.", "zero_of_the_shifts": "The blank only adds HfO₂ to HfO₂, which should shift nothing, yet its vacuum step lies 0.26 ± 0.05 V from that of the stack with no layer, for an unknown cause. So the zero of these shifts is unsure by about that much, and those from the blank were mostly more negative than the measured ones.", "threshold_shift_of_all_cells_V": {"mean": -0.522, "standard_error": 0.074, "cells": 123, "mean_from_the_stack_with_no_layer": -0.273}, "r2SCAN": {"vacuum_step_hafnia_less_silica_eV": -1.477, "slab_gap_eV": 3.133, "highest_filled_state_shares": {"O": 0.95, "Si": 0.0, "Hf": 0.02, "Sn": 0.01, "Ca": 0.02}, "lowest_empty_state_shares": {"O": 0.6, "Si": 0.04, "Hf": 0.03, "Sn": 0.31, "Ca": 0.03}, "threshold_shift_V": 0.561, "largest_force_left_eV_per_angstrom": 0.092, "dopants": {"Ca": {"effective_coordination_number": 5.16, "oxygen_bond_angstrom": 2.365, "share_of_its_oxygens_on_Si": 0.35, "share_of_its_oxygens_on_Hf": 0.53}, "Sn": {"effective_coordination_number": 4.51, "oxygen_bond_angstrom": 1.986, "share_of_its_oxygens_on_Si": 0.47, "share_of_its_oxygens_on_Hf": 0.29}}, "Si_O_Si_bridges": 43, "oxygens_on_one_Si": 10, "O_O_bonds": 0}, "structure_from_the_learned_potentials": {"cell_angstrom": [10.5, 10.5, 30.0], "elements": "O O O O O O O O O O Si O O Si O Si O Si Si Si O O Si O Si Si O O O O O O O O O Si Si Si Si O O O O Si Si Si Si O O O O O O Si O Si Si Si O Si Si O O O Si O O O O O O O O O Hf O O Hf O O O O Hf Hf O Hf Hf O O O O O O O Hf Hf Hf O O O Hf O O O O Hf O O O O O Hf Hf O O O O Hf O O O Hf Hf O O Hf Hf O O O Hf O Hf O O Hf Hf O Hf O Hf O O O O Sn O O Sn Ca O O O O Ca O Ca Ca Sn O O O Sn O", "tags": "11111101011001100110110011000111111010000000110010101101010001010100000021221212222211112112111112211221111222121222221121212211222221111121221111111111111111111111", "positions_angstrom": [[2.034, 5.064, 11.152], [3.493, 4.607, 13.369], [9.04, 9.574, 10.963], [0.872, 0.23, 10.953], [8.093, 4.565, 15.321], [8.925, 0.87, 15.211], [4.453, 9.65, 7.21], [0.798, 1.588, 16.079], [8.537, 1.467, 6.761], [8.789, 6.83, 11.242], [3.215, 5.584, 12.174], [7.376, 3.233, 5.448], [0.946, 4.693, 7.45], [1.408, 1.073, 12.216], [5.902, 0.099, 11.058], [6.876, 3.673, 9.371], [5.668, 2.308, 6.973], [6.107, 9.193, 11.814], [1.112, 3.769, 10.793], [7.638, 4.477, 6.489], [7.541, 4.677, 10.441], [6.964, 2.119, 9.849], [7.037, 1.801, 6.233], [3.736, 7.984, 9.269], [1.07, 2.956, 17.026], [10.179, 10.19, 10.01], [4.227, 7.091, 6.862], [0.634, 2.072, 7.041], [2.06, 8.692, 7.343], [2.951, 0.682, 12.474], [5.916, 8.051, 10.74], [4.365, 6.023, 11.091], [7.437, 8.812, 12.621], [10.009, 3.078, 14.273], [4.94, 7.062, 14.82], [10.15, 5.696, 7.473], [9.69, 4.376, 15.215], [1.544, 3.213, 7.779], [5.978, 0.838, 9.62], [6.539, 0.26, 5.856], [0.088, 8.867, 9.175], [5.784, 6.479, 8.838], [7.687, 3.846, 7.987], [4.573, 2.698, 8.099], [4.045, 7.984, 13.846], [4.877, 7.084, 10.01], [0.469, 8.68, 7.593], [9.09, 5.178, 6.348], [3.364, 9.144, 14.83], [5.279, 3.87, 9.013], [6.563, 9.605, 16.077], [10.352, 9.984, 6.818], [1.298, 2.642, 11.919], [8.871, 8.299, 11.98], [9.738, 0.863, 8.948], [10.292, 1.563, 14.745], [5.798, 6.813, 7.231], [8.994, 5.432, 10.449], [4.536, 1.378, 9.055], [9.944, 0.983, 7.347], [3.575, 8.362, 7.68], [4.87, 9.086, 12.914], [6.461, 5.6, 6.402], [10.087, 4.332, 10.947], [6.073, 9.755, 7.073], [7.87, 7.33, 14.949], [9.519, 5.755, 8.967], [6.605, 8.215, 6.921], [3.15, 3.108, 7.438], [6.627, 10.364, 8.488], [1.504, 2.949, 9.367], [10.481, 7.232, 7.076], [4.665, 1.34, 22.735], [3.217, 8.217, 19.865], [1.163, 8.062, 24.124], [1.16, 9.316, 22.541], [8.174, 10.34, 18.795], [6.411, 5.477, 23.024], [6.39, 1.94, 16.846], [1.165, 6.59, 22.737], [6.411, 4.102, 24.494], [8.159, 9.318, 22.541], [9.912, 5.479, 23.024], [4.664, 2.81, 24.126], [5.054, 10.339, 18.625], [1.241, 3.759, 20.43], [9.9, 1.135, 19.277], [9.885, 5.125, 20.819], [8.162, 6.593, 22.734], [2.907, 7.199, 17.173], [2.93, 2.794, 20.528], [1.165, 4.064, 22.544], [6.141, 8.094, 20.251], [6.455, 0.1, 20.854], [2.713, 6.459, 18.995], [1.349, 9.241, 20.346], [4.516, 2.87, 16.667], [2.914, 1.662, 24.552], [2.912, 4.103, 24.503], [0.877, 10.25, 18.709], [8.213, 3.743, 20.443], [9.908, 1.664, 24.552], [2.914, 6.914, 24.552], [6.482, 5.208, 20.935], [8.292, 2.327, 18.896], [6.557, 6.37, 19.263], [1.221, 5.046, 18.796], [6.412, 9.354, 24.5], [8.163, 1.345, 22.726], [4.662, 6.592, 22.733], [2.892, 10.484, 20.933], [9.91, 0.228, 23.025], [4.56, 3.898, 20.394], [6.411, 6.911, 24.551], [9.912, 6.913, 24.55], [4.668, 9.317, 22.539], [4.659, 4.065, 22.543], [2.912, 0.228, 23.024], [4.779, 2.75, 18.597], [10.02, 2.515, 20.744], [1.161, 1.34, 22.741], [4.626, 9.548, 20.387], [4.664, 8.062, 24.124], [9.888, 10.196, 20.841], [2.913, 9.355, 24.493], [8.162, 2.812, 24.12], [6.423, 1.408, 18.932], [6.352, 2.732, 20.503], [8.162, 4.069, 22.538], [6.417, 1.661, 24.549], [8.161, 8.062, 24.125], [9.911, 4.105, 24.496], [6.415, 0.225, 23.024], [2.837, 5.307, 20.897], [10.339, 9.028, 15.861], [9.913, 6.134, 18.814], [7.963, 9.193, 20.443], [3.768, 1.201, 15.781], [1.162, 2.813, 24.128], [5.906, 1.153, 13.77], [2.913, 5.475, 23.029], [9.907, 9.355, 24.497], [8.475, 7.572, 19.398], [9.704, 6.72, 16.994], [8.088, 5.04, 18.868], [7.007, 0.806, 15.349], [0.119, 5.584, 14.601], [0.857, 2.462, 18.555], [4.086, 0.43, 14.001], [4.813, 8.578, 16.871], [0.56, 0.755, 13.58], [4.635, 5.544, 19.05], [6.423, 6.974, 17.328], [0.816, 7.467, 19.586], [8.33, 8.639, 17.089], [10.341, 3.957, 16.669], [1.662, 9.778, 16.571], [2.968, 5.516, 15.334], [9.857, 7.396, 14.916], [2.979, 7.091, 13.012], [10.015, 8.186, 13.084], [2.531, 3.579, 16.669], [6.631, 5.942, 15.595], [5.189, 4.573, 15.922]]}, "structure_after_r2SCAN": {"cell_angstrom": [10.5, 10.5, 30.0], "elements": "O O O O O O O O O O Si O O Si O Si O Si Si Si O O Si O Si Si O O O O O O O O O Si Si Si Si O O O O Si Si Si Si O O O O O O Si O Si Si Si O Si Si O O O Si O O O O O O O O O Hf O O Hf O O O O Hf Hf O Hf Hf O O O O O O O Hf Hf Hf O O O Hf O O O O Hf O O O O O Hf Hf O O O O Hf O O O Hf Hf O O Hf Hf O O O Hf O Hf O O Hf Hf O Hf O Hf O O O O Sn O O Sn Ca O O O O Ca O Ca Ca Sn O O O Sn O", "tags": "11111101011001100110110011000111111010000000110010101101010001010100000021221212222211112112111112211221111222121222221121212211222221111121221111111111111111111111", "positions_angstrom": [[1.99, 5.057, 11.084], [3.428, 4.564, 13.289], [9.02, 9.579, 10.96], [0.864, 0.217, 10.926], [7.941, 4.471, 15.245], [8.784, 0.782, 15.069], [4.453, 9.65, 7.21], [0.615, 1.532, 16.007], [8.537, 1.467, 6.761], [8.754, 6.84, 11.231], [3.166, 5.554, 12.103], [7.376, 3.233, 5.448], [0.946, 4.693, 7.45], [1.36, 1.068, 12.188], [5.866, 0.079, 11.048], [6.876, 3.673, 9.371], [5.668, 2.308, 6.973], [6.061, 9.179, 11.813], [1.07, 3.758, 10.772], [7.638, 4.477, 6.489], [7.524, 4.686, 10.438], [6.965, 2.116, 9.853], [7.037, 1.801, 6.233], [3.736, 7.984, 9.269], [0.904, 2.882, 16.97], [10.163, 10.183, 10.001], [4.227, 7.091, 6.862], [0.634, 2.072, 7.041], [2.06, 8.692, 7.343], [2.901, 0.698, 12.457], [5.896, 8.009, 10.769], [4.345, 5.978, 11.052], [7.401, 8.84, 12.619], [9.862, 3.02, 14.181], [4.826, 6.965, 14.742], [10.15, 5.696, 7.473], [9.538, 4.304, 15.135], [1.544, 3.213, 7.779], [5.978, 0.838, 9.62], [6.539, 0.26, 5.856], [0.088, 8.867, 9.175], [5.784, 6.479, 8.838], [7.687, 3.846, 7.987], [4.573, 2.698, 8.099], [3.95, 7.916, 13.785], [4.864, 7.065, 10.003], [0.469, 8.68, 7.593], [9.09, 5.178, 6.348], [3.239, 9.046, 14.777], [5.279, 3.87, 9.013], [6.384, 9.496, 15.996], [10.352, 9.984, 6.818], [1.227, 2.639, 11.913], [8.828, 8.306, 11.975], [9.738, 0.863, 8.948], [10.147, 1.509, 14.648], [5.798, 6.813, 7.231], [8.975, 5.441, 10.443], [4.536, 1.378, 9.055], [9.944, 0.983, 7.347], [3.575, 8.362, 7.68], [4.804, 9.045, 12.899], [6.461, 5.6, 6.402], [10.049, 4.325, 10.941], [6.073, 9.755, 7.073], [7.726, 7.224, 14.877], [9.519, 5.755, 8.967], [6.605, 8.215, 6.921], [3.15, 3.108, 7.438], [6.627, 10.364, 8.488], [1.504, 2.949, 9.367], [10.481, 7.232, 7.076], [4.489, 1.155, 22.661], [3.049, 8.091, 19.692], [0.987, 7.876, 24.05], [0.984, 9.13, 22.467], [7.992, 10.195, 18.725], [6.235, 5.292, 22.95], [6.231, 1.805, 16.792], [0.989, 6.405, 22.663], [6.235, 3.917, 24.42], [7.983, 9.132, 22.468], [9.736, 5.293, 22.95], [4.488, 2.624, 24.052], [4.889, 10.185, 18.552], [1.06, 3.606, 20.359], [9.721, 0.988, 19.211], [9.712, 4.963, 20.748], [7.986, 6.408, 22.66], [2.797, 6.942, 17.073], [2.745, 2.637, 20.464], [0.99, 3.879, 22.47], [5.971, 7.941, 20.171], [6.277, -0.058, 20.781], [2.552, 6.287, 18.909], [1.178, 9.09, 20.254], [4.371, 2.766, 16.615], [2.738, 1.477, 24.478], [2.736, 3.918, 24.429], [0.707, 10.118, 18.634], [8.033, 3.589, 20.37], [9.732, 1.478, 24.478], [2.738, 6.728, 24.478], [6.321, 5.044, 20.86], [8.113, 2.181, 18.831], [6.393, 6.214, 19.192], [1.04, 4.893, 18.721], [6.236, 9.168, 24.426], [7.987, 1.16, 22.652], [4.486, 6.407, 22.659], [2.722, 10.304, 20.864], [9.734, 0.042, 22.951], [4.381, 3.733, 20.324], [6.235, 6.726, 24.477], [9.736, 6.728, 24.476], [4.492, 9.131, 22.465], [4.484, 3.88, 22.469], [2.736, 0.042, 22.95], [4.601, 2.592, 18.541], [9.845, 2.348, 20.681], [0.985, 1.155, 22.667], [4.452, 9.378, 20.305], [4.488, 7.876, 24.05], [9.713, 10.039, 20.763], [2.737, 9.169, 24.419], [7.986, 2.626, 24.046], [6.245, 1.257, 18.877], [6.175, 2.572, 20.446], [7.986, 3.884, 22.464], [6.241, 1.475, 24.475], [7.986, 7.877, 24.051], [9.735, 3.92, 24.422], [6.239, 0.04, 22.95], [2.662, 5.145, 20.815], [10.159, 8.942, 15.875], [9.745, 5.996, 18.751], [7.784, 9.044, 20.372], [3.57, 1.121, 15.728], [0.986, 2.628, 24.055], [5.767, 1.119, 13.765], [2.737, 5.29, 22.955], [9.731, 9.169, 24.423], [8.308, 7.427, 19.344], [9.523, 6.605, 16.94], [7.926, 4.892, 18.8], [6.886, 0.694, 15.3], [-0.036, 5.517, 14.539], [0.666, 2.337, 18.477], [3.985, 0.332, 13.984], [4.634, 8.436, 16.822], [0.486, 0.715, 13.525], [4.477, 5.377, 18.988], [6.268, 6.843, 17.266], [0.664, 7.306, 19.523], [8.14, 8.507, 17.048], [10.185, 3.879, 16.587], [1.478, 9.833, 16.458], [2.845, 5.399, 15.256], [9.715, 7.323, 14.896], [2.9, 7.055, 12.908], [9.947, 8.166, 13.102], [2.38, 3.474, 16.631], [6.484, 5.838, 15.515], [5.05, 4.458, 15.856]]}, "run_times": ["melt and quench of 2 cells with the learned potential PET-MAD, 64 runs (164 atoms): 2,916 to 5,098 s each on 4 vCPUs (AMD EPYC, Intel Xeon).", "r²SCAN relaxation, 128 runs (164 atoms): 119 to 1,020 s each on 16 vCPUs (AMD EPYC, Intel Xeon).", "HSE06 single point, 2 runs (164 atoms): 821 to 843 s each on 16 vCPUs (Intel Xeon)."]}